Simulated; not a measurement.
{"material": "amorphous SiO₂/largely crystalline HfO₂ with an oxide layer of 75% Sr and 25% Eu", "family": "dipole layers between amorphous silica and largely crystalline hafnia", "design": {"dopant": "Eu", "codopant": "Sr", "share": 75}, "added_cations_1e14_per_cm2": {"Eu": 1.81, "Sr": 5.44}, "method": "Learned potentials made this structure. NEP89 quenched the two films, and PET-MAD relaxed them, and then, with every mass set to 25 u, melted the middle of the stack at 5000 K, held it at 3200 K for 4.5 ps, cooled it to 1400 K in 9 ps and then to 100 K, and relaxed it. r²SCAN in VASP at 420 eV (PAW, Γ point, dipole correction) then relaxed it for up to 12 steps, towards 0.12 eV/Å. Atoms tagged 0 stayed where the potentials put them, and those tagged 2 moved as one body. A threshold shift is the vacuum step of a blank, which is the same stack with a layer of HfO₂, less this stack's. The learned potential is poor for open 4f shells, so it melted Y in place of Eu, and only the DFT relaxation tells the two apart. There Eu is trivalent, with its 4f electrons held in the core, so their levels are left out of the gap. Our DFT code has no PAW file of Eu, Gd or Yb with 4f in the core, so VASP calculated these cells. The undoped ones are our DFT code's.", "check_against_measurements": "This method missed its check: for six elements, differences between mean shifts were 0.32 V off, where 0.25 was allowed and predicting no change gives 0.44. That supports a large change's direction, and not its size. The other quantities are unchecked. No measured shift was compared for Eu. Measured with Sr alone, in other stacks: the most negative of five caps of unknown dose (Kirsch et al., Applied Physics Letters, 2008), whose shifts were 0.25 to 0.6 V in size (Sivasubramani et al., VLSI Symposium 2007).", "limits": "There is no silicon channel, gate metal or fixed charge, and the layer was put at the interface by hand. The potentials have no explicit long-range electrostatics. PET-MAD's energies favour large dipoles more than r²SCAN's do, so it probably exaggerates differences between layers. The slab's free faces can set its gap. The melt's height is fixed by an assumed volume for each oxide, which the added thickness mostly repeats.", "note": "This is one small glass. Its step scatters from glass to glass by 0.6 to 1.2 V, depending on the layer, so only the mean of many is a prediction. A state's shares are of its weight inside VASP's PAW spheres, and another division would give other shares.", "zero_of_the_shifts": "The blank only adds HfO₂ to HfO₂, which should shift nothing, yet its vacuum step lies 0.26 ± 0.05 V from that of the stack with no layer, for an unknown cause. So the zero of these shifts is unsure by about that much, and those from the blank were mostly more negative than the measured ones.", "threshold_shift_of_all_cells_V": {"mean": -1.008, "standard_error": 0.083, "cells": 128, "mean_from_the_stack_with_no_layer": -0.743}, "r2SCAN": {"vacuum_step_hafnia_less_silica_eV": -0.516, "slab_gap_eV": 4.471, "highest_filled_state_shares": {"Si": 0.0, "O": 0.93, "Hf": 0.06, "Eu": 0.01, "Sr": 0.0}, "lowest_empty_state_shares": {"Si": 0.11, "O": 0.36, "Hf": 0.43, "Eu": 0.04, "Sr": 0.07}, "threshold_shift_V": -1.396, "largest_force_left_eV_per_angstrom": 0.201, "dopants": {"Eu": {"effective_coordination_number": 5.47, "oxygen_bond_angstrom": 2.285, "share_of_its_oxygens_on_Si": 0.5, "share_of_its_oxygens_on_Hf": 0.5}, "Sr": {"effective_coordination_number": 4.92, "oxygen_bond_angstrom": 2.498, "share_of_its_oxygens_on_Si": 0.5, "share_of_its_oxygens_on_Hf": 0.58}}, "Si_O_Si_bridges": 41, "oxygens_on_one_Si": 14, "O_O_bonds": 0}, "structure_from_the_learned_potentials": {"cell_angstrom": [10.5, 10.5, 29.0], "elements": "Si Si O O O O Si Si O Si Si Si O O Si O O O O O Si Si Si O Si Si O O Si Si O Si O O O O O Si Si O O O O O O O O O O O Si O Si O O O Si O O O Si O O O O O O O O Si Si O O O O O O O O Hf Hf O Hf Hf O O Hf O O Hf Hf O O O Hf O O O O O O O Hf O O Hf Hf Hf Hf O O Hf Hf O O O Hf Hf O O O O O O Hf O O Hf Hf O O O O Hf O O Hf O O O Hf O Hf O O Eu Sr O O Sr Sr O Sr O O O Sr O Eu O Sr", "tags": "01010001011101111101010101100000111011110001101110110101101000011001101012222211222222211221121212121111111222211221222111212212121221111122111111111111111111111", "positions_angstrom": [[0.085, 1.847, 6.221], [1.136, 8.224, 9.246], [5.733, 1.923, 8.884], [10.171, 1.201, 11.199], [9.48, 2.924, 5.59], [9.494, 8.159, 6.161], [8.336, 3.964, 6.217], [2.781, 10.108, 11.103], [6.788, 7.422, 5.931], [2.903, 3.977, 11.097], [5.249, 0.926, 10.174], [5.332, 8.657, 10.841], [6.843, 3.628, 5.642], [1.186, 8.555, 14.866], [7.106, 0.565, 13.344], [2.978, 3.799, 17.831], [7.201, 5.706, 13.026], [1.587, 3.015, 11.133], [8.656, 5.58, 6.112], [6.219, 7.818, 11.874], [0.212, 9.227, 6.512], [0.02, 2.826, 11.263], [4.4, 2.756, 8.489], [9.945, 3.538, 12.639], [8.275, 7.118, 6.593], [8.86, 7.748, 9.617], [2.159, 0.26, 12.395], [4.267, 8.167, 5.15], [3.259, 9.254, 5.9], [3.869, 7.798, 8.268], [1.657, 8.867, 5.789], [5.261, 3.991, 5.903], [0.205, 9.905, 17.583], [8.215, 6.814, 10.746], [3.622, 0.493, 10.019], [4.216, 2.88, 5.278], [1.621, 9.129, 10.493], [0.07, 4.572, 13.759], [7.639, 7.01, 12.252], [3.774, 3.442, 9.824], [1.594, 2.156, 5.672], [10.28, 0.24, 6.025], [2.362, 7.375, 8.696], [4.821, 7.802, 9.567], [3.951, 9.04, 11.666], [8.092, 7.309, 8.213], [8.478, 1.43, 9.298], [3.644, 3.528, 12.568], [0.435, 6.091, 13.376], [3.715, 9.208, 7.47], [9.259, 3.9, 16.47], [8.872, 9.373, 10.07], [5.203, 6.975, 5.829], [8.594, 7.893, 13.249], [8.313, 3.641, 7.797], [5.404, 1.653, 11.552], [8.789, 0.447, 10.548], [0.012, 2.103, 7.823], [10.412, 7.266, 9.639], [4.516, 6.73, 7.269], [3.172, 1.799, 5.949], [5.078, 5.465, 5.203], [3.427, 1.845, 7.56], [2.684, 5.519, 11.221], [9.792, 3.549, 10.004], [3.462, 0.288, 5.393], [4.916, 3.97, 7.515], [8.223, 0.19, 14.468], [6.021, 9.977, 10.174], [9.313, 2.744, 8.691], [3.102, 4.084, 14.031], [0.502, 9.185, 8.131], [8.462, 2.433, 20.219], [4.444, 4.233, 22.037], [1.967, 2.477, 23.795], [4.776, 5.982, 23.849], [10.026, 2.475, 23.85], [1.967, 5.98, 23.796], [5.471, 7.488, 16.097], [1.942, 2.544, 16.345], [3.333, 9.479, 22.322], [7.216, 9.481, 23.794], [5.921, 7.728, 23.424], [0.669, 4.225, 23.425], [4.443, 0.73, 22.038], [1.916, 7.73, 21.837], [0.668, 7.726, 23.424], [3.566, 2.987, 15.121], [2.892, 8.404, 17.622], [0.672, 0.726, 23.425], [8.584, 9.478, 22.322], [1.451, 0.93, 15.248], [5.418, 0.353, 18.577], [9.696, 0.727, 22.037], [2.276, 4.313, 19.683], [7.166, 7.726, 21.837], [8.21, 0.891, 18.009], [1.967, 9.478, 23.795], [2.961, 9.616, 20.255], [7.218, 5.981, 23.797], [0.445, 4.659, 19.341], [3.896, 10.08, 15.891], [7.416, 4.17, 19.625], [3.226, 5.99, 20.145], [6.413, 1.915, 13.948], [8.75, 9.44, 17.651], [9.977, 6.262, 18.661], [3.332, 5.982, 22.322], [5.918, 0.728, 23.425], [4.775, 9.479, 23.849], [7.214, 2.478, 23.794], [10.258, 7.158, 15.109], [1.917, 9.791, 16.403], [10.026, 5.976, 23.847], [1.916, 4.229, 21.839], [0.246, 6.452, 16.835], [8.583, 2.476, 22.323], [8.583, 5.977, 22.322], [4.773, 2.482, 23.85], [7.983, 9.497, 19.926], [3.053, 2.497, 20.162], [8.626, 4.622, 17.815], [9.694, 4.224, 22.038], [8.463, 5.901, 20.237], [3.333, 2.481, 22.322], [7.166, 0.728, 21.838], [8.19, 2.977, 15.808], [5.918, 4.23, 23.426], [4.946, 8.992, 17.265], [7.163, 4.23, 21.839], [5.165, 8.112, 19.096], [1.916, 0.731, 21.837], [9.694, 7.728, 22.035], [6.888, 7.401, 19.706], [8.294, 7.546, 18.278], [0.688, 7.638, 19.368], [4.351, 2.05, 18.528], [5.949, 2.686, 19.702], [4.444, 7.731, 22.036], [10.026, 9.476, 23.849], [7.129, 0.9, 19.695], [5.413, 2.766, 17.056], [2.623, 7.872, 19.556], [8.972, 8.417, 15.863], [0.17, 3.202, 16.83], [7.007, 8.472, 14.809], [4.89, 5.164, 16.669], [5.991, 9.909, 13.502], [2.528, 1.141, 17.683], [4.033, 0.897, 13.744], [6.283, 3.691, 12.396], [3.598, 5.54, 14.38], [10.472, 10.474, 13.55], [9.633, 4.886, 15.086], [7.89, 0.596, 11.888], [6.138, 5.588, 19.086], [1.042, 0.649, 19.646], [1.455, 3.832, 14.251], [6.89, 1.429, 16.177], [6.842, 9.662, 16.676], [2.644, 7.176, 12.871]]}, "structure_after_r2SCAN": {"cell_angstrom": [10.5, 10.5, 29.0], "elements": "Si Si O O O O Si Si O Si Si Si O O Si O O O O O Si Si Si O Si Si O O Si Si O Si O O O O O Si Si O O O O O O O O O O O Si O Si O O O Si O O O Si O O O O O O O O Si Si O O O O O O O O Hf Hf O Hf Hf O O Hf O O Hf Hf O O O Hf O O O O O O O Hf O O Hf Hf Hf Hf O O Hf Hf O O O Hf Hf O O O O O O Hf O O Hf Hf O O O O Hf O O Hf O O O Hf O Hf O O Eu Sr O O Sr Sr O Sr O O O Sr O Eu O Sr", "tags": "01010001011101111101010101100000111011110001101110110101101000011001101012222211222222211221121212121111111222211221222111212212121221111122111111111111111111111", "positions_angstrom": [[0.085, 1.847, 6.221], [1.134, 8.221, 9.255], [5.733, 1.923, 8.884], [10.211, 1.173, 11.189], [9.48, 2.924, 5.59], [9.494, 8.159, 6.161], [8.336, 3.964, 6.217], [2.81, 10.104, 11.068], [6.788, 7.422, 5.931], [2.959, 3.986, 11.1], [5.216, 0.853, 10.111], [5.366, 8.631, 10.814], [6.843, 3.628, 5.642], [1.468, 8.511, 14.884], [7.199, 0.532, 13.272], [3.302, 3.738, 17.848], [7.019, 5.512, 12.841], [1.647, 3.006, 11.087], [8.656, 5.58, 6.112], [6.253, 7.792, 11.84], [0.212, 9.227, 6.512], [0.088, 2.796, 11.258], [4.4, 2.756, 8.489], [10.056, 3.508, 12.649], [8.275, 7.118, 6.593], [8.855, 7.712, 9.627], [2.243, 0.312, 12.355], [4.267, 8.167, 5.15], [3.259, 9.254, 5.9], [3.869, 7.798, 8.268], [1.657, 8.867, 5.789], [5.261, 3.991, 5.903], [0.518, 9.835, 17.546], [8.194, 6.712, 10.686], [3.608, 0.409, 9.892], [4.216, 2.88, 5.278], [1.625, 9.123, 10.503], [0.235, 4.521, 13.768], [7.588, 6.827, 12.191], [3.818, 3.454, 9.818], [1.594, 2.156, 5.672], [10.28, 0.24, 6.025], [2.362, 7.375, 8.696], [4.828, 7.77, 9.557], [3.994, 9.051, 11.632], [8.092, 7.309, 8.213], [8.506, 1.407, 9.267], [3.749, 3.552, 12.529], [0.605, 6.045, 13.397], [3.715, 9.208, 7.47], [9.583, 3.761, 16.468], [8.875, 9.338, 10.099], [5.203, 6.975, 5.829], [8.607, 7.579, 13.217], [8.313, 3.641, 7.797], [5.274, 1.527, 11.523], [8.834, 0.427, 10.519], [0.012, 2.103, 7.823], [10.414, 7.254, 9.64], [4.516, 6.73, 7.269], [3.172, 1.799, 5.949], [5.078, 5.465, 5.203], [3.427, 1.845, 7.56], [2.705, 5.525, 11.193], [9.784, 3.517, 10.03], [3.462, 0.288, 5.393], [4.916, 3.97, 7.515], [8.37, 0.072, 14.296], [6.04, 9.936, 10.098], [9.313, 2.744, 8.691], [3.256, 4.086, 14.009], [0.502, 9.185, 8.131], [8.772, 2.359, 20.19], [4.765, 4.159, 22.001], [2.288, 2.404, 23.759], [5.097, 5.909, 23.813], [10.347, 2.402, 23.814], [2.289, 5.906, 23.76], [5.694, 7.44, 16.157], [2.277, 2.494, 16.385], [3.654, 9.406, 22.286], [7.537, 9.407, 23.758], [6.242, 7.655, 23.388], [0.991, 4.151, 23.389], [4.765, 0.657, 22.002], [2.237, 7.656, 21.8], [0.99, 7.652, 23.387], [3.801, 3.024, 15.108], [3.19, 8.357, 17.651], [0.993, 0.652, 23.389], [8.905, 9.405, 22.286], [1.803, 0.889, 15.279], [5.734, 0.331, 18.535], [10.017, 0.653, 22.001], [2.572, 4.244, 19.686], [7.488, 7.652, 21.8], [8.528, 0.793, 18.003], [2.288, 9.404, 23.759], [3.258, 9.534, 20.232], [7.539, 5.907, 23.76], [0.755, 4.59, 19.313], [4.216, 10.052, 15.925], [7.711, 4.088, 19.613], [3.513, 5.922, 20.111], [6.585, 1.914, 13.871], [9.057, 9.361, 17.625], [10.269, 6.173, 18.643], [3.654, 5.908, 22.286], [6.24, 0.655, 23.388], [5.096, 9.405, 23.813], [7.535, 2.404, 23.758], [10.531, 7.112, 15.132], [2.248, 9.728, 16.417], [10.348, 5.903, 23.811], [2.237, 4.155, 21.803], [0.532, 6.396, 16.823], [8.904, 2.402, 22.287], [8.905, 5.903, 22.286], [5.094, 2.408, 23.814], [8.318, 9.425, 19.896], [3.38, 2.438, 20.15], [8.89, 4.488, 17.774], [10.015, 4.151, 22.002], [8.791, 5.817, 20.206], [3.655, 2.407, 22.286], [7.487, 0.654, 21.802], [8.721, 2.646, 15.778], [6.24, 4.156, 23.39], [5.241, 8.954, 17.328], [7.485, 4.156, 21.803], [5.535, 8.087, 19.122], [2.237, 0.657, 21.801], [10.016, 7.654, 21.999], [7.229, 7.322, 19.684], [8.623, 7.461, 18.235], [0.949, 7.557, 19.344], [4.676, 2.027, 18.535], [6.269, 2.61, 19.7], [4.766, 7.657, 21.999], [10.347, 9.402, 23.813], [7.456, 0.822, 19.67], [5.72, 2.782, 17.065], [2.87, 7.793, 19.571], [9.265, 8.432, 15.776], [0.552, 3.212, 16.862], [7.175, 8.414, 14.761], [5.104, 5.134, 16.592], [6.075, 9.894, 13.461], [2.849, 1.084, 17.705], [4.153, 0.906, 13.73], [6.575, 3.432, 12.008], [3.664, 5.56, 14.403], [10.708, 10.566, 13.688], [9.821, 4.816, 15.117], [7.841, 0.706, 11.763], [6.469, 5.527, 19.089], [1.316, 0.599, 19.63], [1.621, 3.751, 14.202], [7.109, 1.348, 16.147], [7.144, 9.568, 16.716], [2.796, 7.17, 12.859]]}, "run_times": ["melt and quench of 2 cells with the learned potential PET-MAD, 64 runs (161 atoms): 1,931 to 5,747 s each on 4 vCPUs (AMD EPYC, Intel Xeon).", "r²SCAN relaxation in VASP, 128 runs (161 atoms): 1,063 to 5,224 s each on 16 vCPUs (AMD EPYC, Intel Xeon).", "HSE06 single point in VASP, 4 runs (161 atoms): 1,303 to 2,457 s each on 16 vCPUs (AMD EPYC, Intel Xeon)."]}